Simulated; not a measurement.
{"formula": "Y2Co17H3", "space_group": "R-3m", "property": "electric field gradients and quadrupole couplings", "method": {"name": "r²SCAN", "program": "dft", "known_error": "In our tests on 74 crystals, none a known magnet or with a U, 83 quadrupole couplings lay typically 10% from the measured ones, but small ones can be far off, and in four salts with nearly degenerate d orbitals Fe's Mössbauer splittings were mostly 1.6 to 3 times too large."}, "notes": ["The gradients are for atoms at rest. Vzz is the tensor's principal value of largest size. A coupling is the size of eQVzz/h, for the isotope's tabulated quadrupole moment Q (Stone, IAEA, INDC(NDS)-0833, 2021). A site's number counts its element's sites in the structure's order.", "The gradients are those of the magnetic state, whose order, uneven filling of the orbitals or slight distortion can give a site a gradient or an asymmetry that the structure's symmetry forbids. Where it makes a site's atoms differ, the largest is given. An NQR line leaves out the hyperfine field of that order, which would split it.", "Our tests had no ²H.", "The remaining notes are on the crystal's structure and ground state.", "r²SCAN can give a metal moments that are too large, or that the real one lacks, and can choose the wrong order.", "r²SCAN puts the magnetic metals Cr, Fe and Co too low in energy beside many of their compounds, so this crystal's energy above the hull may be too high."], "caution": "Some of these results are doubtful; see the notes after them.", "structure": {"cell": {"a": 8.334, "c": 12.073}, "sites": [["Y", "6c", 0, 0, 0.3461], ["Co", "6c", 0, 0, 0.0955], ["Co", "9d", 0.5, 0, 0.5], ["Co", "18f", 0.2818, 0, 0], ["Co", "18h", 0.1639, 0.8361, 0.1824], ["H", "9e", 0.5, 0, 0]], "relaxed_in": "r²SCAN", "starting_structure": "a calculated one from the Materials Project"}, "values": {"sites": {"Y": {"Vzz_1e21_V_per_m2": 2.52, "asymmetry": 0.0}, "Co1": {"Vzz_1e21_V_per_m2": 4.88, "asymmetry": 0.0, "Vzz_axis": "along c (towards a neighbouring Co)", "isotope": "59Co", "quadrupole_coupling_size_MHz": 49.5, "highest_NQR_line_MHz": 10.6}, "Co2": {"Vzz_1e21_V_per_m2": 7.97, "asymmetry": 0.68, "Vzz_axis": "at 74° to its shortest bond (to Co)", "isotope": "59Co", "quadrupole_coupling_size_MHz": 80.9, "highest_NQR_line_MHz": 16.5}, "Co3": {"Vzz_1e21_V_per_m2": -3.15, "asymmetry": 0.3, "Vzz_axis": "along c", "isotope": "59Co", "quadrupole_coupling_size_MHz": 32.0, "highest_NQR_line_MHz": 6.8}, "Co4": {"Vzz_1e21_V_per_m2": 2.33, "asymmetry": 0.4, "Vzz_axis": "at 78° to the line to its nearest atom, an H", "isotope": "59Co", "quadrupole_coupling_size_MHz": 23.7, "highest_NQR_line_MHz": 4.99}, "H": {"Vzz_1e21_V_per_m2": -0.23, "asymmetry": 0.01, "isotope": "2H", "quadrupole_coupling_size_MHz": 0.016, "highest_NQR_line_MHz": 0.012}}}, "ground_state": {"method": "r²SCAN", "program": "dft", "energy_above_hull_meV_per_atom": 90, "magnetic_order": "ferromagnetic"}, "notes_on_the_results": {"notes": ["By Löwdin's projections, Co1's d orbitals hold 7.76 electrons, and dxy + dx²−y² − (dxz + dyz)/2 − dz² is +0.10, with z along the axis of Vzz; Co2's d orbitals hold 7.74 electrons, and dxy + dx²−y² − (dxz + dyz)/2 − dz² is +0.13, with z along the axis of Vzz; Co3's d orbitals hold 7.80 electrons, and dxy + dx²−y² − (dxz + dyz)/2 − dz² is −0.01, with z along the axis of Vzz. These counts move charge from anions to cations, so they compare only between sites with like neighbours, and to about 0.03 electron. A positive imbalance makes Vzz more positive, but uneven p orbitals, which aren't counted, often outweigh it.", "At Y and H, a coarser mesh of k-points may change the gradient by up to a quarter, or by 0.04 × 10²¹ V/m² where it is small."]}, "run_times": {"this_property": ["r²SCAN single point with electric field gradients, 2 runs (22 atoms, spin-polarised): 79 s (400 k-points) and 2.6 min (864 k-points) on 16 vCPUs (AMD EPYC).", "r²SCAN single point (22 atoms, 400 k-points, spin-polarised): 96 s on 16 vCPUs (AMD EPYC).", "Together these used 88 vCPU-minutes."]}}